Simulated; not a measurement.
{"formula": "MnRh4Sn2", "space_group": "R-3m", "property": "plasma frequency and Fermi velocity", "method": {"name": "r²SCAN", "program": "The DFT code and BoltzTraP2 26.3.1", "known_error": "In our tests on 28 metals, its plasma frequencies missed the measured ones by 13% in the median and were mostly too high, most of all in the magnets Fe and FeSn, at 1.7 and 2.6 times the measured."}, "notes": ["BoltzTraP2 interpolated the bands from 1909 irreducible k-points. The sums over the Fermi surface are at 300 K, without spin–orbit coupling. The plasma frequency is Drude's, unscreened. All electrons are taken to have one mean free path λ, which isn't calculated. Correlations that make electrons heavier are left out.", "These are the figures of the magnetic order that is given, and can change much with that order.", "The remaining notes are on the crystal's structure and ground state.", "r²SCAN can give a metal moments that are too large, or that the real one lacks, and can choose the wrong order."], "structure": {"cell": {"a": 4.343, "c": 21.352}, "sites": [["Mn", "3a", 0, 0, 0], ["Rh", "6c", 0, 0, 0.1239], ["Rh", "6c", 0, 0, 0.3738], ["Sn", "6c", 0, 0, 0.2466]], "relaxed_in": "r²SCAN", "starting_structure": "a calculated one from the Alexandria database"}, "values": {"plasma_frequency_eV": 3.95, "rms_fermi_velocity_1e5_m_per_s": 5.37, "resistivity_times_mean_free_path_1e-16_ohm_m2": 17.8, "lowest_plasma_frequency_eV": 2.62, "highest_plasma_frequency_eV": 4.47, "resistivity_times_mean_free_path_along_best_axis_1e-16_ohm_m2": 14.3, "resistivity_times_mean_free_path_along_worst_axis_1e-16_ohm_m2": 35.6}, "ground_state": {"method": "r²SCAN", "program": "dft", "energy_above_hull_meV_per_atom": 71, "magnetic_order": "antiferromagnetic"}, "notes_on_the_results": {"notes": ["The plasma frequency is 4.47 eV in the ab plane and 2.62 along c, with a root mean square of 3.95. On their own k-mesh, these sums have 0.34 states per eV and atom at the Fermi level.", "The resistivity times λ is 14.3 × 10⁻¹⁶ Ω m² in the ab plane and 35.6 along c, with a harmonic mean of 17.8."]}, "run_times": {"this_property": ["r²SCAN single point with band energies, 14 runs (14 atoms, 432 k-points, spin-polarised): from 27 s (bands at 48 k-points) to 95 s (bands at 382 k-points) on 16 vCPUs, summing to 13 min.", "BoltzTraP2, band interpolation and Boltzmann transport, 5 runs (14 atoms, 16 bands): from 5 s (264 irreducible k-points) to 20 s (1,909 irreducible k-points) on 4 vCPUs (AMD EPYC), summing to 46 s.", "Together these used 3.5 vCPU-hours."]}}